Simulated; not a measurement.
{"material": "amorphous B₃₄Si₂₉N₂₁H₁₆ at 2.310 g/cm³", "family": "covalent amorphous films", "design": {"base": "B", "second": "H", "second_percent": 16, "third": "N", "third_percent": 21, "fourth": "Si", "fourth_percent": 29, "packing": 91}, "nominal_atomic_percent": {"B": 34.0, "H": 16.0, "N": 21.0, "Si": 29.0}, "method": "One cell of this glass, which learned potentials quenched from the melt and DFT then relaxed. One cell's values scatter about the glass's. Springs hindered gas molecules from forming while it was hot, and where there is Si they also hinder any O from bonding to C or H. The density is an input. So fast a quench leaves far more dangling bonds than a real film has, and the composition may really crystallise or unmix. VASP then calculated the cells in r²SCAN+rVV10 at one k-point, without spin. A cell counts as relaxed if no force is over 0.15 eV/Å. A learned potential proposes how the ions follow a strain or a field, and directions in which it slides are pinned. That can leave one cell's modulus a fifth too high. The moduli are Voigt's averages, an upper bound. Neighbours are counted within 0.4 Å of the sum of their covalent radii but not across four-membered rings, and their means are over the atoms other than hydrogen. The mean bond length averages each kind of bond's median, and leaves out bonds to hydrogen. The formation energy is from the elements' crystals and molecules, whose runs had their own cutoff and k-meshes, with no correction. The electrons' responses are plain r²SCAN's. The spectrum is of independent electrons on a finer mesh, with the empty bands raised by HSE06's shift. The index is at 633 nm, from ε∞ in a finite field, with that spectrum's dispersion. A defect's absorption can pull a cell's index below √ε∞.", "check_against_measurements": {"summary": "Against measurements on deposited films, at their measured densities, this method's mean error, and its root-mean-square error in a change, were: Young's modulus 15% high and 31% (9 cases, and 4 with no value); index 31% high and 76% (10 cases, and 7 with no value); dielectric constant κ 4% low and 23% (13 cases, and 1 with no value). Over amorphous materials of all sorts, they were 1% high and 2% for 50 bond lengths, and 1% high and 13% for 53 coordination numbers. The index did no better than predicting no change. No formation energy or thermal conductivity was compared.", "properties": {"Young's modulus": {"bar": "missed, with an error in a change of 31%, against a bar of 22% and 143% for predicting no change", "least_change_taken_as_resolved": "37%"}, "dielectric constant κ": {"bar": "missed, with an error in a change of 23%, against a bar of 15% and 40% for predicting no change", "least_change_taken_as_resolved": "27%"}, "mean bond length": {"bar": "missed, with an error in a change of 2.7% among films, against a bar of 2% and 22% for predicting no change", "least_change_taken_as_resolved": "4%"}, "mean coordination number": {"bar": "missed, with an error in a change of 13% (15% among films), against a bar of 10% and 69% for predicting no change", "least_change_taken_as_resolved": "17%"}}, "failed": {"refractive index": "an error in a change of 76%, against a bar of 3.5% and 18% for predicting no change"}}, "caution": "Some of these results are doubtful; see the notes after them.", "atoms_in_the_cell": {"B": 38, "H": 17, "N": 23, "Si": 32}, "density_g_per_cm3": 2.31, "youngs_modulus_gpa": 166.2, "mean_coordination": 4.161, "mean_bond_length_angstrom": 1.883, "formation_energy_ev_per_atom": -0.26, "pressure_gpa": 1.146, "bulk_modulus_gpa": 100.798, "shear_modulus_gpa": 67.826, "failures": [], "structure_from_the_learned_potential": {"cubic_cell_side_angstrom": 10.583, "positions_angstrom": {"B": [[5.311, 8.912, 8.248], [2.516, 6.864, 9.103], [9.018, 10.388, 8.483], [6.433, 7.406, 5.791], [3.683, 6.446, 7.617], [3.735, 9.48, 6.801], [2.104, 4.796, 1.894], [1.839, 3.058, 10.118], [2.729, 4.304, 0.295], [8.487, 5.928, 5.025], [4.073, 10.322, 8.382], [0.123, 7.214, 3.777], [7.694, 3.939, 3.483], [5.312, 7.066, 8.276], [3.784, 4.712, 1.498], [8.867, 6.162, 3.006], [10.242, 5.338, 9.091], [4.555, 9.468, 9.783], [8.342, 8.163, 7.124], [9.802, 1.616, 10.02], [2.019, 8.879, 6.888], [4.215, 4.925, 10.262], [3.429, 4.843, 7.039], [9.661, 2.073, 5.086], [2.884, 10.079, 9.65], [8.549, 7.895, 1.351], [4.176, 6.483, 9.489], [7.196, 3.468, 8.751], [4.924, 5.304, 2.664], [2.048, 7.236, 7.465], [9.697, 1.954, 7.529], [4.908, 7.783, 6.749], [9.019, 6.633, 7.314], [2.439, 10.213, 7.915], [0.683, 3.276, 8.906], [8.819, 5.721, 0.395], [5.226, 7.868, 9.808], [3.249, 7.784, 6.338]], "H": [[6.929, 4.397, 0.781], [8.334, 3.709, 8.95], [1.129, 9.103, 6.148], [0.536, 6.22, 3.284], [1.777, 6.062, 9.585], [3.052, 7.451, 5.209], [1.425, 0.147, 4.918], [5.805, 5.877, 2.087], [5.266, 10.064, 10.521], [6.606, 4.581, 8.861], [6.345, 9.442, 8.035], [6.325, 6.434, 8.159], [6.161, 7.751, 10.543], [5.191, 8.271, 3.867], [1.156, 6.586, 7.043], [1.858, 0.631, 7.622], [7.975, 5.993, 10.191]], "N": [[8.834, 0.139, 2.005], [9.661, 6.54, 8.599], [0.349, 4.502, 8.148], [0.821, 4.208, 2.2], [9.997, 5.014, 10.51], [9.408, 0.257, 9.828], [9.388, 8.412, 0.336], [9.218, 7.132, 4.115], [9.86, 2.293, 0.767], [9.897, 2.779, 6.338], [0.941, 8.328, 3.675], [8.621, 6.446, 1.671], [7.495, 8.472, 5.971], [10.093, 2.382, 3.738], [8.796, 8.992, 8.217], [10.26, 2.274, 8.816], [9.599, 9.783, 4.846], [9.112, 5.602, 6.332], [7.74, 2.719, 2.768], [0.75, 4.593, 5.109], [6.959, 6.26, 5.04], [8.876, 4.851, 3.743], [9.043, 0.701, 7.387]], "Si": [[2.489, 4.529, 5.282], [7.667, 9.445, 2.405], [6.575, 1.733, 9.82], [6.311, 1.859, 3.333], [6.07, 4.877, 4.339], [8.745, 0.463, 5.666], [10.577, 4.03, 3.688], [3.484, 2.436, 4.729], [4.477, 3.162, 2.738], [2.381, 8.273, 2.531], [5.676, 10.564, 2.068], [9.146, 1.807, 2.293], [3.106, 5.959, 3.217], [0.307, 3.691, 0.639], [6.316, 2.528, 7.182], [4.618, 1.646, 8.509], [0.531, 10.002, 3.994], [1.351, 10.394, 1.756], [4.88, 3.88, 6.044], [4.761, 1.742, 0.847], [3.289, 8.06, 0.093], [4.262, 9.364, 3.422], [6.479, 0.94, 5.464], [5.912, 3.945, 10.384], [9.834, 10.058, 0.725], [8.371, 8.661, 4.5], [1.476, 8.656, 8.942], [2.534, 1.173, 0.217], [9.81, 8.086, 9.278], [4.245, 0.161, 5.3], [3.332, 3.67, 8.738], [10.358, 4.427, 6.525]]}}, "structure_relaxed_by_dft": {"cubic_cell_side_angstrom": 10.583, "positions_angstrom": {"B": [[5.327, 8.934, 8.271], [2.581, 6.817, 9.099], [9.066, 10.373, 8.475], [6.41, 7.388, 5.789], [3.727, 6.458, 7.632], [3.684, 9.521, 6.813], [2.074, 4.833, 1.849], [1.845, 3.02, 10.131], [2.717, 4.252, 0.353], [8.471, 5.949, 5.046], [4.082, 10.301, 8.384], [0.083, 7.214, 3.755], [7.691, 3.948, 3.469], [5.377, 7.112, 8.258], [3.774, 4.769, 1.497], [8.857, 6.162, 3.015], [10.206, 5.32, 9.092], [4.553, 9.449, 9.799], [8.316, 8.151, 7.14], [9.82, 1.608, 10.021], [2.004, 8.851, 6.911], [4.255, 4.914, 10.289], [3.426, 4.857, 7.032], [9.688, 2.07, 5.09], [2.893, 10.043, 9.69], [8.542, 7.886, 1.355], [4.244, 6.469, 9.509], [7.158, 3.609, 8.689], [4.934, 5.286, 2.703], [2.073, 7.211, 7.498], [9.717, 1.953, 7.531], [4.916, 7.734, 6.749], [8.97, 6.614, 7.334], [2.417, 10.197, 7.976], [0.671, 3.281, 8.913], [8.776, 5.718, 0.404], [5.297, 7.858, 9.812], [3.279, 7.82, 6.33]], "H": [[7.04, 4.398, 0.784], [8.309, 3.868, 8.816], [1.081, 9.06, 6.209], [0.424, 6.269, 3.116], [1.832, 6.02, 9.585], [3.036, 7.511, 5.202], [1.373, 0.172, 4.99], [5.804, 5.866, 2.104], [5.274, 10.032, 10.546], [6.462, 4.623, 8.621], [6.354, 9.493, 8.061], [6.437, 6.547, 8.153], [6.239, 7.762, 10.544], [5.271, 8.298, 3.823], [1.146, 6.581, 7.119], [1.786, 0.597, 7.709], [7.953, 6.021, 10.184]], "N": [[8.838, 0.121, 2.004], [9.634, 6.526, 8.608], [0.353, 4.504, 8.163], [0.796, 4.226, 2.198], [9.951, 5.009, 10.508], [9.48, 0.232, 9.822], [9.408, 8.396, 0.353], [9.19, 7.143, 4.127], [9.857, 2.272, 0.772], [9.921, 2.781, 6.342], [0.967, 8.288, 3.753], [8.577, 6.445, 1.684], [7.453, 8.468, 5.983], [10.098, 2.387, 3.736], [8.819, 8.981, 8.219], [10.248, 2.284, 8.824], [9.571, 9.776, 4.857], [9.083, 5.59, 6.345], [7.733, 2.713, 2.755], [0.706, 4.662, 5.097], [6.948, 6.243, 5.037], [8.874, 4.846, 3.72], [9.07, 0.691, 7.377]], "Si": [[2.441, 4.571, 5.272], [7.65, 9.437, 2.388], [6.748, 1.744, 9.578], [6.296, 1.863, 3.312], [6.084, 4.851, 4.35], [8.739, 0.477, 5.668], [10.558, 4.051, 3.683], [3.387, 2.452, 4.677], [4.475, 3.178, 2.701], [2.406, 8.24, 2.553], [5.685, 0.007, 2.025], [9.155, 1.796, 2.304], [3.076, 5.947, 3.243], [0.287, 3.703, 0.639], [6.277, 2.499, 7.209], [4.543, 1.656, 8.604], [0.536, 9.958, 4.065], [1.355, 10.309, 1.807], [4.833, 3.83, 6.023], [4.917, 1.776, 0.645], [3.376, 7.979, 0.139], [4.287, 9.354, 3.398], [6.462, 0.938, 5.459], [5.979, 3.934, 10.429], [9.856, 10.047, 0.735], [8.319, 8.667, 4.501], [1.502, 8.603, 8.954], [2.509, 1.135, 0.269], [9.813, 8.061, 9.29], [4.206, 0.17, 5.273], [3.321, 3.725, 8.781], [10.35, 4.439, 6.536]]}}, "notes_on_the_results": {"known_limit": "A later test found that the cells of amorphous B₃₄Si₂₉N₂₁H₁₆ at 2.310 g/cm³ (a packing of 91) have partly unmixed. On average, N is 38% of the atoms in a cell's richer half and 2% in the other, where a random mix would give about 27% and 15%. The means over the cells may therefore depend on their size, and needn't be a uniform film's. "}, "run_times": ["melt and quenches on learned NEPs in LAMMPS, and an anneal on PET-MAD-S 1.6, 6 runs (110 to 115 atoms): 4,275 to 5,546 s each on 4 vCPUs (AMD EPYC).", "r²SCAN+rVV10 relaxation in VASP, 6 runs (110 to 115 atoms): 563 to 1,434 s each on 16 vCPUs (AMD EPYC, Intel Xeon).", "r²SCAN response to a field in VASP, with no result: 5,870 s on 16 vCPUs (AMD EPYC).", "r²SCAN+rVV10 elastic constants in VASP, 5 runs (110 to 113 atoms): 688 to 1,520 s each on 16 vCPUs (AMD EPYC).", "HSE06 levels in VASP, 4 runs (112 to 113 atoms): 61 to 94 s each on 16 vCPUs (AMD EPYC).", "r²SCAN optical spectrum in VASP, 4 runs (112 to 113 atoms): 225 to 498 s each on 16 vCPUs (AMD EPYC, Intel Xeon).", "r²SCAN response to a field in VASP, 3 runs (112 to 113 atoms): 815 to 1,480 s each on 16 vCPUs (AMD EPYC, Intel Xeon).", "r²SCAN+rVV10 force constants in VASP, 3 runs (112 to 113 atoms): 381 to 499 s each on 16 vCPUs (AMD EPYC).", "r²SCAN+rVV10 elastic constants in VASP, with no result: 1,051 s on 16 vCPUs (AMD EPYC)."]}